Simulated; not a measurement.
{"formula": "RbPbCl3", "space_group": "Pm-3m", "property": "refractive index and optical absorption", "method": {"name": "r²SCAN+rVV10 by independent particles, moved to HSE06's gap, without excitons, local fields, phonons or spin–orbit coupling", "program": "dft", "known_error": "In our tests on 54 crystals with direct gaps over 1.2 eV, it missed the refractive index measured below the gap by 3% on average, while Abbe numbers were about a quarter too high, and absorption near the edge was often only half the measured."}, "notes": ["The onsets share the error of HSE06's gap. In our tests on 56 compounds of Tl, Pb or Bi, HSE06 without spin–orbit coupling missed the measured gap by 0.5 eV on average, and was usually too wide.", "If this is a halide perovskite, its gap with the coupling is far too narrow: in our tests by 0.5 eV with germanium, and in static cubic cells by 1.1 to 2.1 with tin and 1.5 with lead.", "The remaining notes are on the crystal's structure and ground state.", "Without spin–orbit coupling, the gap in r²SCAN+rVV10 of a halide of Tl or Pb is typically about 10% too narrow.", "With spin–orbit coupling a gap in r²SCAN+rVV10 is usually too narrow, so it needn't be nearer the real one than the gap without."], "caution": "Some of these results are doubtful; see the notes after them.", "values": {"refractive_index_at_long_wavelengths": 1.9, "electronic_permittivity": 3.6, "refractive_index_at_589_nm": 2.01, "abbe_number": null, "onset_of_direct_absorption_at_1_per_μm_eV": 2.67, "onset_above_band_gap_eV": 0.02, "onset_of_direct_absorption_at_10_per_μm_eV": 3.52, "direct_absorption_at_589_nm_per_μm": 0, "efficiency_of_an_ideal_solar_cell_0.5_μm_thick_by_direct_absorption_percent": 9.0}, "structure": {"cell": {"a": 5.612}, "sites": [["Rb", "1a", 0, 0, 0], ["Pb", "1b", 0.5, 0.5, 0.5], ["Cl", "3c", 0, 0.5, 0.5]], "relaxed_in": "r²SCAN+rVV10", "starting_structure": "a calculated one from the Materials Cloud three-dimensional crystals database, as copied in the data set Massive Atomic Diversity"}, "ground_state": {"method": "r²SCAN+rVV10", "program": "dft", "energy_above_hull_meV_per_atom": 91, "magnetic_order": "none"}, "notes_on_the_results": {"notes": ["Every transition is moved up by 0.33 eV, which makes the least direct gap 2.65 eV, as in HSE06. That is also its band gap.", "The transition across r²SCAN+rVV10's least direct gap, at R, is allowed: its Kane energy 2|p|²/m is 10.29 eV, as a mean over polarisations. That is summed over the 3 transitions within about 0.03 eV of the lowest.", "Up to 10 eV, the mean ε₂, smoothed, has peaks of 3.0 at 5.4 eV, 3.2 at 6.2 eV and 3.2 at 9.0 eV.", "The index rises by 0.1297 from 656 to 486 nm, for an Abbe number of 7.8, which doesn't count, since the crystal absorbs at or near those wavelengths.", "Sunlight (AM1.5G) offers 4.5 mA/cm² above the band gap of 2.65 eV, of which a film 500 nm thick on a mirror, with no reflection at its front, absorbs 4.2. With only the radiative loss of a perfect absorber with that gap, a film's efficiency would be 9.0%.", "Spin–orbit coupling, which is left out, narrows the least direct gap by 1.32 eV, and may move the onsets by as much. The absorption at 589 nm could then be much stronger. A solar cell's efficiency could be far from this one.", "The remaining notes are on the crystal's structure and ground state.", "Another structure of this formula, one built by analogy with a form of RbPbI₃, in space group Pnma, lies 72 meV per atom below the crystal."]}, "run_times": {"this_property": ["HSE06 single point (5 atoms, 54 k-points): 7 s on 16 vCPUs (AMD EPYC).", "r²SCAN+rVV10 single point with independent-particle optics, 2 runs (5 atoms, 5×5×5 k-mesh): 9 s (1 k-point for the optics, 11 empty bands) and 24 s (31 empty bands) on 4 vCPUs (AMD EPYC).", "Together these used 4.1 vCPU-minutes."]}}